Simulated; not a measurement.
{"formula": "LaI", "space_group": "P6_3/mmc", "property": "Bader charges", "method": {"name": "r²SCAN+rVV10, with Bader's analysis of the density", "program": "our DFT code", "known_error": "In our tests on over 100 crystals, our DFT code's and VASP's mean charges of an element differed by 0.01 e in the median, and by about 0.3 e at most, in perchlorates, where our DFT code's match a calculation with all the electrons."}, "notes": ["A Bader charge is not an oxidation state: in a salt it's usually smaller, and in an alloy it also counts how the atoms share the space.", "Our own script averages the atoms' charges, and gives any maximum of the density on a bond between two like atoms of a non-metal or metalloid to those atoms.", "Electrons between the atoms, as in an electride, count as an atom's unless the density has a maximum there.", "The values leave out spin–orbit coupling."], "values": {"mean_charges_e": {"La": 0.88, "I": -0.88}, "mean_basin_volumes_Å3": {"La": 29.5, "I": 36.1}}, "structure": {"cell": {"a": 3.945, "c": 9.733}, "sites": [["La", "2a", 0, 0, 0], ["I", "2c", "1/3", "2/3", 0.25]], "relaxed_in": "r²SCAN+rVV10", "starting_structure": "a measured one from the Crystallography Open Database"}, "ground_state": {"method": "r²SCAN+rVV10", "program": "our DFT code", "energy_above_hull_meV_per_atom": 0, "magnetic_order": "none"}, "run_times": {"this_property": ["Our DFT code, r²SCAN+rVV10 single point with Bader charges (4 atoms, 2,023 k-points): 13 s on 4 vCPUs (AMD EPYC)."]}}